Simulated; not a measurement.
{"series": "Au through sheets with a six-atom hole (one ring)", "what_changes": "the sheet", "about": "These values are gathered from the members' own records, and the series may have further members that aren't given here. A pair of members is compared in the methods that have both. The methods disagree on it if two put it in opposite orders, each by more than any stated margin, and it's otherwise too close to tell if one is within that margin. Signs are counted likewise. A percentage is null where the mean size is within the margin. Agreement between methods doesn't show that they're right.", "quantities": [{"quantity": "the barrier for one neutral atom to pass through, from where it lands on the upper face (0 where it falls into the opening; a low one can hide a deep trap, as it leaves out the energy to get away), in eV", "methods_and_checks": ["Plane-wave PAW DFT in our DFT code, on a neutral, free-standing sheet. r²SCAN+rVV10 (in TaS₂ and NbS₂, rev-vdW-DF2) relaxed the minima and paths, which the learned potential PET-MAD-S 1.6 proposed, and the other functionals are single points at its structures. The barriers are unchecked, as we found no measured one for a metal's passage through a known opening. Against related measurements, mostly on supported sheets or bulk crystals, r²SCAN+rVV10 missed two of our marks. Taking a top under the free atom's energy plus 0.3 eV as passable, it gave 4 of 5 reported outcomes (3 of them inferred with DFT's help), but not the only one that was blocked, Au at bilayer silica. For K on graphene it gave a binding 46% (0.46 eV) stronger, and a height just over 7% lower, than those on graphite, against marks of 25% and 7%. It met our marks on 6 bond lengths in graphene's holes (1.2% off on average; 4 are EXAFS fits of N-doped carbon powders) and on adatoms' sites and magnetism (5 of 6 right, but not Co's site). The search can miss a lower path or minimum. A second one, with other random starts and twice the effort, moved 5 of 58 random cases' barriers by over 0.1 eV: one down by 0.4 eV (53%), and four up by 8 to 14%. Another learned potential led DFT to a barrier over 0.1 eV lower in 2 of 27 (by 4 to 5%), and to such a deeper minimum in 1 of 28 (by 7% of its binding). Cells about twice as large moved 10 barriers by 0.05 eV on average (1.5% of their mean, but 45% of the smallest), and their binding energies by up to 7%, though the cases that depend most on the k-mesh weren't among them. In 4 cases VASP, on the same structures, differed by up to 0.02 eV in the barrier (at most 8%) and up to 0.13 eV in the binding energy (29% of that one)."], "members": [{"member": "graphene", "note": "From above the atom relaxes as far as it does from below, so no barrier was found on the way in. What holds it back is the depth of its minimum. In r²SCAN+rVV10 the opening holds the atom 5.3 eV more tightly than the perfect sheet does, so getting away costs more than passing.", "r²SCAN+rVV10": 0.0}, {"member": "monolayer h-BN", "note": "From above the atom relaxes as far as it does from below, so no barrier was found on the way in. What holds it back is the depth of its minimum. In r²SCAN+rVV10 the opening holds the atom 3.6 eV more tightly than the perfect sheet does, so getting away costs more than passing.", "r²SCAN+rVV10": 0.0}]}, {"quantity": "the atom's binding energy in the deepest minimum that was found at the opening with the sheet's atoms in their places, from the free atom (positive where it binds), in eV", "methods_and_checks": ["Plane-wave PAW DFT in our DFT code, on a neutral, free-standing sheet. r²SCAN+rVV10 (in TaS₂ and NbS₂, rev-vdW-DF2) relaxed the minima and paths, which the learned potential PET-MAD-S 1.6 proposed, and the other functionals are single points at its structures. The barriers are unchecked, as we found no measured one for a metal's passage through a known opening. Against related measurements, mostly on supported sheets or bulk crystals, r²SCAN+rVV10 missed two of our marks. Taking a top under the free atom's energy plus 0.3 eV as passable, it gave 4 of 5 reported outcomes (3 of them inferred with DFT's help), but not the only one that was blocked, Au at bilayer silica. For K on graphene it gave a binding 46% (0.46 eV) stronger, and a height just over 7% lower, than those on graphite, against marks of 25% and 7%. It met our marks on 6 bond lengths in graphene's holes (1.2% off on average; 4 are EXAFS fits of N-doped carbon powders) and on adatoms' sites and magnetism (5 of 6 right, but not Co's site). The search can miss a lower path or minimum. A second one, with other random starts and twice the effort, moved 5 of 58 random cases' barriers by over 0.1 eV: one down by 0.4 eV (53%), and four up by 8 to 14%. Another learned potential led DFT to a barrier over 0.1 eV lower in 2 of 27 (by 4 to 5%), and to such a deeper minimum in 1 of 28 (by 7% of its binding). Cells about twice as large moved 10 barriers by 0.05 eV on average (1.5% of their mean, but 45% of the smallest), and their binding energies by up to 7%, though the cases that depend most on the k-mesh weren't among them. In 4 cases VASP, on the same structures, differed by up to 0.02 eV in the barrier (at most 8%) and up to 0.13 eV in the binding energy (29% of that one)."], "members": [{"member": "graphene", "r²SCAN+rVV10": 5.77, "HSE06+rVV10": 5.64, "rev-vdW-DF2": 6.13, "RPBE": 5.31}, {"member": "monolayer h-BN", "r²SCAN+rVV10": 4.13, "HSE06+rVV10": 3.74, "rev-vdW-DF2": 3.92, "RPBE": 3.21}], "agreement": {"margin": 0.1, "all methods": {"on_each_member's_sign": {"agree": 2, "disagree": 0}, "on_each_pair's_order": {"agree": 1, "disagree": 0}}, "HSE06+rVV10 against r²SCAN+rVV10": {"on_each_member's_sign": {"agree": 2, "disagree": 0}, "on_each_pair's_order": {"agree": 1, "disagree": 0}, "mean_difference": -0.26, "mean_absolute_difference_as_percent_of_the_mean_size": 5.3, "mean_absolute_difference_in_changes_between_members_as_percent_of_their_mean_size": 15.9}, "rev-vdW-DF2 against r²SCAN+rVV10": {"on_each_member's_sign": {"agree": 2, "disagree": 0}, "on_each_pair's_order": {"agree": 1, "disagree": 0}, "mean_difference": 0.075, "mean_absolute_difference_as_percent_of_the_mean_size": 5.8, "mean_absolute_difference_in_changes_between_members_as_percent_of_their_mean_size": 34.8}, "RPBE against r²SCAN+rVV10": {"on_each_member's_sign": {"agree": 2, "disagree": 0}, "on_each_pair's_order": {"agree": 1, "disagree": 0}, "mean_difference": -0.69, "mean_absolute_difference_as_percent_of_the_mean_size": 13.9, "mean_absolute_difference_in_changes_between_members_as_percent_of_their_mean_size": 28.0}}}]}